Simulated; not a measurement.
{"material": "amorphous Si₀.₈Nb₀.₂O₂.₁ on GaN", "family": "amorphous insulators on GaN and silicon carbide", "design": {"channel": "GaN", "host": "Si", "guest": "Nb", "share": 0.2, "nitrogen": 0}, "what": "one cell of amorphous Si₀.₈Nb₀.₂O₂.₁", "formula": "Nb8O84Si32", "method": "Quenched from the melt with the learned potential PET-MAD, which also gave the vibrations, and relaxed with its cell in r²SCAN (our DFT code). The gap with vibrations is from one snapshot, so its difference from the gap at rest is noisy. A gap is at Γ. It passes over one filled level for every 20 anions, and up to as many empty ones that are spread over fewer than ten atoms. The optical permittivity is from r²SCAN in VASP.", "check_against_measurements": {"summary": "Barriers for holes were compared with 18 photoemission values from three groups, mostly of simple oxides on GaN. A change of insulator within one group's values was 0.63 eV off, against 1.03 eV for predicting no change, but among the metal oxides alone it was hardly better than predicting no change. Barriers for electrons failed the same check (1.6 eV off, no better than no change), and oxynitrides, the interface's own dipole and the other properties are unchecked.", "properties": {"barrier for holes": {"bar": "missed, with an error in a change of 0.63 eV, where 0.5 was allowed and predicting no change gives 1.03", "least_change_taken_as_resolved": "0.65 eV"}}, "failed": {"barrier for electrons": "an error in a change of 1.63 eV, against a bar of 0.50 and 1.60 for predicting no change"}}, "known_limit": "Against 12 measured cases on GaN and SiC, ten of this method's conduction edges were within about 0.8 eV, as often high as low. MgO's was about 3 eV too low, and that of an oxide of Al and Ti 1.5 eV too high. So a change in the barrier for electrons between insulators was no better than predicting none.", "caveats": ["By our own rule, a cell is partly crystallised if its cations' strongest Bragg peak is over half a perfect crystal's. Glassy ones have 0.15 to 0.4 of it, and some lie between.", "The hybrid's gaps of these glasses can miss those of real films by about 2 eV either way. Silica's is 9.9 eV against a measured 8.9 (Afanas'ev and Stesmans, 2000), and MgO's barriers on GaN are 2.3 eV for holes and 0.1 for electrons, against a measured 1.2 and 2.8 (Supardan and colleagues, 2019)."], "quench_ps": 13.8, "partly_crystallised": false, "density_g_cm3": 2.751, "optical_permittivity_zz": 2.542, "gap_ev": {"r2scan": 4.292, "hse06": 5.45, "dielectric_dependent_pbe0": 7.651, "dielectric_dependent_pbe0_with_vibrations": 7.376}, "cations": {"Nb": {"anions_around": 5.125, "median_bond_angstrom": 1.92}, "Si": {"anions_around": 4.0, "median_bond_angstrom": 1.619}}, "largest_force_left_ev_angstrom": 0.064, "structure_from_learned_potential": {"lattice_angstrom": [[12.09, 0.0, 0.0], [0.0, 12.09, 0.0], [0.0, 0.0, 12.09]], "sites_fractional": [["O", 0.4147, 0.9192, 0.1673], ["O", 0.2042, 0.0156, 0.1748], ["O", 0.8034, 0.7548, 0.9867], ["Si", 0.0912, 0.511, 0.6131], ["O", 0.7315, 0.9598, 0.0044], ["Si", 0.0915, 0.071, 0.3739], ["Nb", 0.8722, 0.7586, 0.3569], ["O", 0.71, 0.7256, 0.3622], ["O", 0.1995, 0.5354, 0.2724], ["O", 0.8579, 0.0025, 0.6254], ["Si", 0.2783, 0.2408, 0.3382], ["Si", 0.6801, 0.2983, 0.9492], ["O", 0.4603, 0.069, 0.3283], ["Si", 0.0723, 0.876, 0.7781], ["O", 0.0171, 0.1629, 0.722], ["O", 0.7608, 0.3457, 0.0439], ["Nb", 0.4963, 0.4535, 0.8369], ["O", 0.8469, 0.7355, 0.5355], ["Nb", 0.2601, 0.8869, 0.1623], ["O", 0.2925, 0.2452, 0.9883], ["O", 0.4152, 0.5038, 0.2137], ["Si", 0.7616, 0.4579, 0.1212], ["Si", 0.7114, 0.9625, 0.1364], ["O", 0.0076, 0.4224, 0.3476], ["Si", 0.3593, 0.6615, 0.9668], ["Si", 0.2378, 0.2983, 0.0965], ["Si", 0.5058, 0.9742, 0.2483], ["O", 0.5098, 0.9926, 0.9385], ["O", 0.5462, 0.6758, 0.228], ["O", 0.8722, 0.7113, 0.2039], ["O", 0.5968, 0.5525, 0.7652], ["O", 0.1354, 0.991, 0.7491], ["Si", 0.5385, 0.1115, 0.8843], ["O", 0.8697, 0.8992, 0.3657], ["O", 0.5814, 0.6591, 0.5804], ["O", 0.545, 0.3301, 0.7464], ["O", 0.6106, 0.2219, 0.4], ["Si", 0.2909, 0.5312, 0.1702], ["O", 0.453, 0.5703, 0.9398], ["O", 0.8159, 0.02, 0.1932], ["O", 0.6063, 0.1152, 0.7619], ["O", 0.0012, 0.7102, 0.0372], ["Si", 0.2362, 0.6761, 0.7506], ["Si", 0.7369, 0.8511, 0.9262], ["Si", 0.1374, 0.4577, 0.3676], ["Si", 0.6249, 0.7745, 0.2749], ["O", 0.1446, 0.5118, 0.4898], ["Si", 0.3357, 0.7574, 0.5445], ["O", 0.6351, 0.4896, 0.1559], ["O", 0.2265, 0.1999, 0.7781], ["O", 0.9743, 0.5749, 0.6052], ["O", 0.7924, 0.3566, 0.4269], ["O", 0.5829, 0.3931, 0.9472], ["O", 0.211, 0.1291, 0.3641], ["O", 0.8621, 0.5603, 0.4166], ["Si", 0.1209, 0.1172, 0.7927], ["O", 0.4047, 0.7896, 0.9472], ["Si", 0.8597, 0.6002, 0.5467], ["Si", 0.8738, 0.4382, 0.3565], ["Si", 0.6689, 0.6188, 0.6755], ["O", 0.2119, 0.7888, 0.5094], ["O", 0.165, 0.7847, 0.7669], ["O", 0.4998, 0.0894, 0.5396], ["O", 0.7355, 0.2789, 0.8243], ["O", 0.3398, 0.7096, 0.6704], ["O", 0.1083, 0.2659, 0.0916], ["Nb", 0.4936, 0.5625, 0.4946], ["O", 0.942, 0.1333, 0.0685], ["O", 0.6024, 0.0296, 0.1745], ["O", 0.6593, 0.9044, 0.6023], ["O", 0.1058, 0.9448, 0.4114], ["O", 0.6727, 0.2578, 0.5975], ["O", 0.3069, 0.6431, 0.0918], ["Si", 0.4935, 0.1588, 0.4217], ["O", 0.7386, 0.7217, 0.7211], ["O", 0.8743, 0.2756, 0.6367], ["O", 0.792, 0.8983, 0.8127], ["Si", 0.1388, 0.8166, 0.3995], ["Si", 0.8742, 0.6811, 0.0735], ["O", 0.2188, 0.806, 0.2908], ["O", 0.9731, 0.8369, 0.6955], ["Nb", 0.5213, 0.9526, 0.6169], ["O", 0.6133, 0.1831, 0.9708], ["O", 0.4452, 0.4638, 0.5849], ["O", 0.6132, 0.8064, 0.8994], ["O", 0.2683, 0.6371, 0.873], ["O", 0.1799, 0.8318, 0.0373], ["Si", 0.0466, 0.8363, 0.0224], ["Nb", 0.9207, 0.1364, 0.5822], ["O", 0.7559, 0.5415, 0.6067], ["Si", 0.4964, 0.8685, 0.8878], ["Nb", 0.9466, 0.3436, 0.7649], ["Si", 0.3216, 0.2508, 0.8587], ["Si", 0.7215, 0.2507, 0.4716], ["O", 0.2058, 0.3449, 0.3753], ["O", 0.2511, 0.4318, 0.0906], ["O", 0.8273, 0.556, 0.0577], ["O", 0.9929, 0.9206, 0.1129], ["Si", 0.6435, 0.2448, 0.725], ["O", 0.3546, 0.379, 0.8314], ["O", 0.4238, 0.1664, 0.8483], ["Si", 0.9444, 0.0373, 0.1619], ["O", 0.8294, 0.4329, 0.2324], ["O", 0.0357, 0.1337, 0.4805], ["O", 0.0105, 0.0823, 0.2689], ["O", 0.5498, 0.8737, 0.327], ["O", 0.0328, 0.7377, 0.3879], ["Nb", 0.8206, 0.8514, 0.6673], ["O", 0.3915, 0.2446, 0.4115], ["O", 0.0185, 0.8811, 0.8999], ["O", 0.2998, 0.2525, 0.2061], ["O", 0.421, 0.8628, 0.5399], ["Si", 0.0315, 0.204, 0.0002], ["O", 0.3793, 0.6634, 0.4588], ["O", 0.6875, 0.8344, 0.1714], ["Si", 0.542, 0.5417, 0.2368], ["O", 0.4724, 0.9013, 0.7574], ["O", 0.9804, 0.293, 0.9144], ["O", 0.1724, 0.5777, 0.6923], ["O", 0.0983, 0.1142, 0.9247], ["O", 0.8086, 0.1499, 0.4705], ["O", 0.5632, 0.5033, 0.3649], ["O", 0.0691, 0.394, 0.6743], ["O", 0.8778, 0.4639, 0.7934]]}, "structure_after_r2scan": {"lattice_angstrom": [[12.397, -0.546, 0.018], [-0.546, 12.241, 0.026], [0.018, 0.026, 11.899]], "sites_fractional": [["O", 0.4205, 0.9194, 0.1681], ["O", 0.2264, 0.0322, 0.1519], ["O", 0.8026, 0.7671, 0.9845], ["Si", 0.0978, 0.512, 0.6025], ["O", 0.7354, 0.9641, 0.0051], ["Si", 0.0904, 0.0711, 0.3823], ["Nb", 0.8746, 0.77, 0.3627], ["O", 0.7127, 0.7444, 0.3712], ["O", 0.2078, 0.5202, 0.2587], ["O", 0.8664, 0.9974, 0.6133], ["Si", 0.2819, 0.2422, 0.341], ["Si", 0.6515, 0.3171, 0.9497], ["O", 0.4698, 0.0677, 0.326], ["Si", 0.0655, 0.8671, 0.7725], ["O", 0.0238, 0.158, 0.7087], ["O", 0.7303, 0.3617, 0.0499], ["Nb", 0.482, 0.4507, 0.8133], ["O", 0.8553, 0.7295, 0.5353], ["Nb", 0.2656, 0.9028, 0.1568], ["O", 0.2958, 0.2227, 0.9886], ["O", 0.4164, 0.4931, 0.2081], ["Si", 0.7477, 0.4657, 0.1344], ["Si", 0.7147, 0.9568, 0.1392], ["O", 0.0137, 0.4186, 0.3425], ["Si", 0.3566, 0.659, 0.9536], ["Si", 0.2442, 0.2847, 0.0909], ["Si", 0.5141, 0.9723, 0.2513], ["O", 0.516, 0.992, 0.9415], ["O", 0.544, 0.6666, 0.2566], ["O", 0.8622, 0.7322, 0.2055], ["O", 0.6151, 0.5344, 0.7639], ["O", 0.1274, 0.9838, 0.7384], ["Si", 0.5309, 0.1119, 0.8831], ["O", 0.8855, 0.9078, 0.3835], ["O", 0.5987, 0.6396, 0.5743], ["O", 0.5282, 0.3219, 0.7326], ["O", 0.6141, 0.2318, 0.3956], ["Si", 0.2992, 0.5166, 0.158], ["O", 0.4336, 0.5743, 0.8975], ["O", 0.8259, 0.9971, 0.2], ["O", 0.6003, 0.122, 0.7591], ["O", 0.9882, 0.7078, 0.0409], ["Si", 0.2264, 0.6834, 0.7495], ["Si", 0.738, 0.8582, 0.9249], ["Si", 0.145, 0.4484, 0.3606], ["Si", 0.6227, 0.7764, 0.2852], ["O", 0.1544, 0.513, 0.4792], ["Si", 0.3365, 0.7729, 0.5488], ["O", 0.6336, 0.4857, 0.1964], ["O", 0.2286, 0.1835, 0.7705], ["O", 0.99, 0.5774, 0.596], ["O", 0.8068, 0.3551, 0.4257], ["O", 0.5569, 0.4004, 0.94], ["O", 0.2112, 0.1297, 0.3701], ["O", 0.8744, 0.5599, 0.4112], ["Si", 0.1162, 0.1075, 0.782], ["O", 0.4102, 0.7871, 0.9458], ["Si", 0.8758, 0.5991, 0.5435], ["Si", 0.8854, 0.44, 0.3509], ["Si", 0.6834, 0.6053, 0.6735], ["O", 0.218, 0.7945, 0.5053], ["O", 0.1424, 0.7736, 0.7497], ["O", 0.5076, 0.0986, 0.539], ["O", 0.7119, 0.3025, 0.8277], ["O", 0.3323, 0.7346, 0.6797], ["O", 0.1157, 0.251, 0.087], ["Nb", 0.4746, 0.5657, 0.5195], ["O", 0.9437, 0.12, 0.0694], ["O", 0.618, 0.0268, 0.1814], ["O", 0.6612, 0.912, 0.6022], ["O", 0.1054, 0.9527, 0.4366], ["O", 0.6761, 0.2764, 0.597], ["O", 0.3192, 0.6289, 0.0828], ["Si", 0.4969, 0.1628, 0.418], ["O", 0.737, 0.7198, 0.7205], ["O", 0.8661, 0.2582, 0.6609], ["O", 0.7929, 0.9049, 0.8077], ["Si", 0.1382, 0.8315, 0.4058], ["Si", 0.8605, 0.6932, 0.0761], ["O", 0.2132, 0.8389, 0.2926], ["O", 0.96, 0.8334, 0.6963], ["Nb", 0.5328, 0.9655, 0.6187], ["O", 0.5918, 0.1947, 0.9727], ["O", 0.429, 0.4913, 0.642], ["O", 0.6142, 0.8119, 0.8987], ["O", 0.2495, 0.6539, 0.8774], ["O", 0.1778, 0.8272, 0.0435], ["Si", 0.0486, 0.8304, 0.0249], ["Nb", 0.916, 0.1378, 0.579], ["O", 0.7745, 0.5391, 0.6117], ["Si", 0.5034, 0.8697, 0.888], ["Nb", 0.9595, 0.3389, 0.7653], ["Si", 0.3225, 0.2296, 0.856], ["Si", 0.7228, 0.2552, 0.4723], ["O", 0.2115, 0.3418, 0.379], ["O", 0.2616, 0.417, 0.0748], ["O", 0.798, 0.5721, 0.0658], ["O", 0.9999, 0.916, 0.1115], ["Si", 0.6335, 0.2571, 0.7226], ["O", 0.35, 0.3584, 0.8293], ["O", 0.4151, 0.1457, 0.8434], ["Si", 0.9505, 0.0243, 0.1623], ["O", 0.8372, 0.4391, 0.2264], ["O", 0.0258, 0.1437, 0.4703], ["O", 0.0249, 0.0678, 0.266], ["O", 0.5508, 0.8731, 0.3314], ["O", 0.032, 0.7492, 0.3868], ["Nb", 0.8164, 0.85, 0.6633], ["O", 0.3974, 0.241, 0.4077], ["O", 0.0246, 0.8714, 0.8997], ["O", 0.3021, 0.2552, 0.2073], ["O", 0.4266, 0.8775, 0.5389], ["Si", 0.0333, 0.1916, 0.9959], ["O", 0.3827, 0.6728, 0.4776], ["O", 0.6737, 0.8291, 0.1681], ["Si", 0.5328, 0.534, 0.2594], ["O", 0.4823, 0.9035, 0.7566], ["O", 0.9863, 0.2815, 0.9141], ["O", 0.1823, 0.5748, 0.6858], ["O", 0.0882, 0.105, 0.9152], ["O", 0.795, 0.1521, 0.4792], ["O", 0.5235, 0.4918, 0.3914], ["O", 0.0687, 0.3912, 0.6559], ["O", 0.9037, 0.4571, 0.7971]]}, "run_times": ["r²SCAN and HSE06 on the channel's crystal in our DFT code (4 atoms): 11 s on 16 vCPUs (Intel Xeon).", "melt, quench and vibrations of the glass with PET-MAD, 6 runs (124 atoms): 2,899 to 3,081 s each on 4 vCPUs (AMD EPYC).", "r²SCAN relaxation of the glass in our DFT code, 6 runs (124 atoms): 140 to 520 s each on 16 vCPUs (AMD EPYC, Intel Xeon).", "levels of the glass in our DFT code, once with HSE06 and twice with dielectric-dependent PBE0, 6 runs (124 atoms): 265 to 949 s each on 16 vCPUs (AMD EPYC, Intel Xeon).", "melt and quench of the insulator on the channel with PET-MAD, 10 runs (301 atoms): 733 to 3,755 s each on 16 vCPUs (AMD EPYC, Intel Xeon).", "r²SCAN relaxation of the stack in our DFT code, 10 runs (391 atoms): 423 to 1,255 s each on 16 vCPUs (AMD EPYC, Intel Xeon)."]}